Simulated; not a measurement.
{"formula": "Fe4As5O13", "space_group": "P-1", "property": "magnetic ground state among collinear orders", "method": {"name": "r²SCAN+U (U = 2.5 eV on Fe)", "program": "dft", "known_error": "On oxides and halides with a U in our tests, it told rightly whether a magnet has a net moment or is an antiferromagnet in 158 of 184, missed measured ordered moments by 0.3 μB on average, and gave an order to 10 of 11 that really have none. Its competing phases and elements may have used one too. Put on one zero, their energies agreed within 0.13 meV per atom in nine of ten, but about one magnetic run in fifty ended in another state."}, "notes": ["The moments are spins alone, and a site's is that within a sphere whose radius is about 0.4 of its atom's shortest bond.", "A label such as Fe1 counts that element's sites, in the structure's order.", "In our tests on oxides, the gap in r²SCAN with a U missed measured ones by 0.5 eV on average, and was about as often too wide as too narrow."], "caution": "Some of these results are doubtful; see the notes after them.", "values": {"magnetic_order": "ferrimagnetic", "kind_of_order_is_decided_in_this_method": false, "net_moment_μB_per_formula_unit": 4.0, "magnetisation_T": 0.15, "site_moments_μB": {"Fe1": -3.98, "Fe2": 3.98, "Fe3": 3.94, "Fe4": -3.95, "Fe5": 3.39, "O1": 0.15, "O3": -0.03, "O6": -0.04, "O7": 0.15, "O8": -0.06, "O10": -0.11, "O12": -0.06, "O13": 0.13}, "list_of_orders": [{"order": "spins opposed in none of the Fe2–Fe3 pairs at 3.08 Å, all of the Fe1–Fe3 pairs at 3.11 Å, all of the Fe4–Fe5 pairs at 3.21 Å and all of the Fe5–Fe5 pairs at 4.68 Å", "energy_meV_per_magnetic_atom": -34}, {"order": "the ground state's order (spins opposed in none of the Fe2–Fe3 pairs at 3.08 Å, all of the Fe1–Fe3 pairs at 3.11 Å, all of the Fe4–Fe5 pairs at 3.21 Å and none of the Fe5–Fe5 pairs at 4.68 Å)", "energy_meV_per_magnetic_atom": -34}, {"order": "spins opposed in none of the Fe2–Fe3 pairs at 3.08 Å, none of the Fe1–Fe3 pairs at 3.11 Å, half of the Fe4–Fe5 pairs at 3.21 Å and none of the Fe5–Fe5 pairs at 4.68 Å", "energy_meV_per_magnetic_atom": -33}, {"order": "spins opposed in all of the Fe2–Fe3 pairs at 3.08 Å, all of the Fe1–Fe3 pairs at 3.11 Å, half of the Fe4–Fe5 pairs at 3.21 Å and all of the Fe5–Fe5 pairs at 4.68 Å", "energy_meV_per_magnetic_atom": -31}, {"order": "parallel spins", "energy_meV_per_magnetic_atom": 0}]}, "structure": {"cell": {"a": 9.02, "b": 9.176, "c": 9.186, "alpha": 94.14, "beta": 115.94, "gamma": 112.76}, "sites": [["Fe", "1a", 0, 0, 0], ["Fe", "1b", 0, 0, 0.5], ["Fe", "2i", 0.2669, 0.2016, 0.3827], ["Fe", "2i", 0.3494, 0.3835, 0.8035], ["Fe", "2i", 0.4688, 0.218, 0.106], ["As", "2i", 0.1007, 0.7962, 0.3008], ["As", "2i", 0.1609, 0.8379, 0.8317], ["As", "2i", 0.2138, 0.4303, 0.0968], ["As", "2i", 0.2962, 0.5506, 0.5399], ["As", "2i", 0.4681, 0.0964, 0.7383], ["O", "2i", 0.0052, 0.1493, 0.3546], ["O", "2i", 0.0186, 0.3665, 0.8914], ["O", "2i", 0.0936, 0.2059, 0.6855], ["O", "2i", 0.1399, 0.9697, 0.2219], ["O", "2i", 0.1435, 0.2388, 0.1479], ["O", "2i", 0.2186, 0.0207, 0.9709], ["O", "2i", 0.2632, 0.0658, 0.5514], ["O", "2i", 0.2923, 0.5656, 0.7341], ["O", "2i", 0.3658, 0.9177, 0.8006], ["O", "2i", 0.3724, 0.4105, 0.0378], ["O", "2i", 0.376, 0.3964, 0.5818], ["O", "2i", 0.4739, 0.2441, 0.8761], ["O", "2i", 0.4908, 0.2651, 0.3709]], "relaxed_in": "r²SCAN+U (U = 2.5 eV on Fe)", "starting_structure": "a measured one from the Crystallography Open Database"}, "ground_state": {"method": "r²SCAN+U", "program": "dft", "energy_above_hull_meV_per_atom": 0}, "notes_on_the_results": {"notes": ["By their coarse meshes of k-points, the list's energies can be several meV off.", "The magnetic order is undecided, since the lowest states are too close to rank with confidence. One of them has opposed spins and no net moment, and the values are for another. Spins are parallel out to 3.08 Å, and opposed in all of the Fe1–Fe3 pairs at 3.13 Å and in all of the Fe4–Fe5 pairs at 3.23 Å.", "No state is clearly lower than this one, of those found from 54 collinear starts. The list's distances and energies, per Fe, are from rougher runs with fewer k-points, on the structure relaxed from parallel spins. With the two compared states relaxed and with the full k-points, this state lies 36 meV per Fe below parallel spins. The list leaves out further states, from −33 up.", "The electrons with a U may settle in several states, and this is the lowest that a search found in this cell."]}}